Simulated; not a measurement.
{"material": "amorphous SiO₂/largely crystalline HfO₂ with an oxide layer of Li", "family": "dipole layers between amorphous silica and largely crystalline hafnia", "design": {"dopant": "Li", "codopant": null, "share": 50}, "added_cations_1e14_per_cm2": {"Li": 7.26}, "method": "Learned potentials made this structure. NEP89 quenched the two films, and PET-MAD relaxed them, and then, with every mass set to 25 u, melted the middle of the stack at 5000 K, held it at 3200 K for 4.5 ps, cooled it to 1400 K in 9 ps and then to 100 K, and relaxed it. r²SCAN at 500 eV (PAW, Γ point, dipole correction) then relaxed it for up to 12 steps, towards 0.12 eV/Å. Atoms tagged 0 stayed where the potentials put them, and those tagged 2 moved as one body. The undoped stacks' and crystalline oxides' values were calculated beforehand in the DFT code, with the same PAW files. A threshold shift is the vacuum step of a blank, which is the same stack with a layer of HfO₂, less this stack's.", "check_against_measurements": "This method missed its check: for six elements, differences between mean shifts were 0.32 V off, where 0.25 was allowed and predicting no change gives 0.44. That supports a large change's direction, and not its size. The other quantities are unchecked. No measured shift was compared for Li.", "limits": "There is no silicon channel, gate metal or fixed charge, and the layer was put at the interface by hand. The potentials have no explicit long-range electrostatics. PET-MAD's energies favour large dipoles more than r²SCAN's do, so it probably exaggerates differences between layers. The slab's free faces can set its gap. The melt's height is fixed by an assumed volume for each oxide, which the added thickness mostly repeats.", "note": "This is one small glass. Its step scatters from glass to glass by 0.6 to 1.2 V, depending on the layer, so only the mean of many is a prediction. A state's shares are as the DFT code divides it among the atoms, and another division would give other shares.", "zero_of_the_shifts": "The blank only adds HfO₂ to HfO₂, which should shift nothing, yet its vacuum step lies 0.26 ± 0.05 V from that of the stack with no layer, for an unknown cause. So the zero of these shifts is unsure by about that much, and those from the blank were mostly more negative than the measured ones.", "threshold_shift_of_all_cells_V": {"mean": -0.852, "standard_error": 0.079, "cells": 126, "mean_from_the_stack_with_no_layer": -0.586}, "r2SCAN": {"vacuum_step_hafnia_less_silica_eV": -0.923, "slab_gap_eV": 4.352, "highest_filled_state_shares": {"O": 0.93, "Si": 0.04, "Hf": 0.01, "Li": 0.02}, "lowest_empty_state_shares": {"O": 0.38, "Si": 0.0, "Hf": 0.61, "Li": 0.0}, "threshold_shift_V": -0.367, "largest_force_left_eV_per_angstrom": 0.076, "dopants": {"Li": {"effective_coordination_number": 2.95, "oxygen_bond_angstrom": 1.936, "share_of_its_oxygens_on_Si": 0.48, "share_of_its_oxygens_on_Hf": 0.8}}, "Si_O_Si_bridges": 41, "oxygens_on_one_Si": 14, "O_O_bonds": 0}, "structure_from_the_learned_potentials": {"cell_angstrom": [10.5, 10.5, 28.0], "elements": "O Si O Si O O O Si Si Si Si O O O O O O O Si O O O O O O O O Si Si O O O Si Si Si Si O O O O O Si O Si Si O O Si O O O Si Si Si O O Si O O O O O O O O O O Si Si O O Si O O O Hf Hf O O O O Hf Hf O O Hf O O O Hf Hf O Hf O O O O O O Hf Hf Hf O Hf Hf O O O O O O O O O Hf Hf Hf O O O O Hf Hf O O O Hf O O Hf O Hf Hf O Hf O O O O Hf O O O O O Li O O Li Li Li Li O Li Li Li", "tags": "000111001000100001110011001000101100001100001110000111111100111110111110122111221122221221111121112222111211111111122221222222111121212122122222111111111111", "positions_angstrom": [[5.39, 8.342, 6.032], [2.246, 3.444, 6.116], [2.34, 6.485, 8.1], [3.592, 9.026, 10.946], [8.749, 5.089, 10.759], [6.903, 1.886, 12.72], [1.194, 2.421, 5.398], [0.856, 8.887, 6.614], [7.85, 3.833, 10.104], [4.861, 2.137, 6.73], [2.404, 6.354, 6.471], [0.125, 1.775, 7.723], [9.622, 9.296, 10.715], [1.341, 10.381, 6.177], [5.27, 7.155, 8.347], [6.27, 3.005, 6.742], [5.158, 4.375, 8.591], [3.868, 2.804, 10.628], [2.812, 1.592, 10.967], [4.205, 6.214, 13.501], [3.773, 2.955, 5.823], [7.704, 4.504, 8.626], [4.039, 0.548, 17.596], [2.384, 4.339, 13.518], [3.962, 6.274, 6.102], [1.108, 8.76, 8.212], [2.496, 8.067, 10.272], [6.443, 4.4, 7.595], [5.823, 9.786, 6.646], [7.312, 9.922, 6.057], [7.476, 0.237, 10.592], [1.628, 7.661, 5.876], [3.685, 4.887, 14.321], [7.361, 4.239, 16.938], [0.986, 2.712, 8.703], [5.941, 8.342, 9.203], [6.418, 5.698, 6.603], [5.719, 9.681, 8.274], [3.465, 0.1, 10.645], [9.582, 8.761, 13.509], [4.353, 1.982, 8.281], [0.433, 1.247, 6.22], [5.031, 0.62, 6.172], [8.786, 10.09, 6.609], [9.945, 9.747, 12.27], [5.096, 8.534, 10.557], [3.54, 8.745, 12.539], [1.553, 7.498, 9.113], [9.752, 8.802, 6.346], [9.444, 0.815, 5.758], [1.853, 4.984, 5.781], [0.791, 4.562, 13.258], [10.362, 5.137, 10.36], [3.804, 7.74, 13.798], [0.996, 10.006, 12.631], [0.048, 3.155, 13.717], [7.98, 1.411, 11.629], [6.366, 3.102, 10.281], [0.121, 3.906, 9.35], [8.699, 10.322, 8.225], [7.527, 8.296, 9.519], [4.824, 3.732, 14.356], [3.068, 5.4, 15.752], [0.335, 6.591, 9.766], [1.57, 1.801, 9.909], [2.088, 3.343, 7.715], [0.735, 4.788, 11.652], [8.378, 9.689, 9.707], [4.92, 3.026, 9.46], [8.687, 2.568, 10.712], [6.349, 5.507, 16.866], [5.295, 6.881, 6.746], [3.757, 8.288, 17.303], [7.796, 0.551, 22.598], [7.468, 9.301, 20.784], [2.013, 4.106, 17.264], [10.498, 9.191, 18.318], [0.708, 8.573, 16.492], [10.237, 0.556, 22.547], [4.939, 9.308, 20.588], [2.422, 1.725, 12.471], [6.375, 2.326, 14.644], [1.106, 4.051, 21.073], [2.545, 4.05, 22.6], [4.986, 7.556, 22.546], [8.942, 5.801, 22.173], [5.252, 0.785, 14.827], [7.796, 4.051, 22.602], [2.219, 2.301, 20.785], [2.087, 1.147, 16.9], [2.232, 7.112, 16.79], [6.349, 0.53, 18.982], [5.144, 5.897, 18.436], [0.319, 2.656, 17.091], [2.546, 0.55, 22.599], [8.104, 1.39, 15.184], [2.417, 7.777, 14.694], [1.243, 0.266, 18.662], [7.468, 2.302, 20.786], [3.69, 5.8, 22.174], [3.691, 9.3, 22.173], [6.356, 4.053, 21.074], [0.564, 5.711, 16.833], [9.962, 5.885, 18.546], [9.79, 2.36, 15.392], [2.218, 9.301, 20.785], [2.421, 2.724, 15.772], [6.167, 7.566, 18.98], [0.04, 5.781, 13.946], [0.818, 4.3, 18.993], [6.389, 2.846, 16.848], [5.83, 4.07, 19.007], [8.922, 7.703, 18.466], [9.262, 0.739, 12.416], [5.12, 2.17, 18.439], [1.105, 0.551, 21.074], [8.942, 2.302, 22.175], [10.237, 4.056, 22.544], [10.191, 2.308, 20.589], [8.522, 4.492, 18.092], [7.797, 7.551, 22.599], [1.106, 7.551, 21.071], [8.941, 9.301, 22.174], [2.546, 7.55, 22.597], [10.19, 9.31, 20.588], [10.19, 5.81, 20.588], [7.331, 9.229, 18.429], [0.332, 0.607, 15.448], [2.73, 10.324, 15.44], [1.089, 9.451, 14.612], [2.218, 5.8, 20.785], [4.697, 9.732, 16.132], [6.356, 7.551, 21.073], [6.587, 9.363, 16.653], [6.355, 0.551, 21.073], [3.216, 2.806, 18.202], [7.469, 5.8, 20.787], [10.237, 7.556, 22.544], [1.062, 7.457, 18.864], [3.691, 2.3, 22.175], [4.941, 2.307, 20.591], [4.986, 4.055, 22.546], [4.987, 0.553, 22.545], [4.94, 5.81, 20.59], [4.987, 8.537, 14.519], [9.53, 6.983, 13.101], [8.917, 10.238, 17.764], [8.307, 4.017, 15.588], [9.697, 5.465, 15.477], [9.944, 2.842, 18.759], [0.613, 1.631, 12.598], [3.701, 9.41, 19.016], [3.185, 5.733, 18.112], [8.171, 10.226, 15.92], [5.149, 10.116, 13.312], [3.064, 2.4, 14.016]]}, "structure_after_r2SCAN": {"cell_angstrom": [10.5, 10.5, 28.0], "elements": "O Si O Si O O O Si Si Si Si O O O O O O O Si O O O O O O O O Si Si O O O Si Si Si Si O O O O O Si O Si Si O O Si O O O Si Si Si O O Si O O O O O O O O O O Si Si O O Si O O O Hf Hf O O O O Hf Hf O O Hf O O O Hf Hf O Hf O O O O O O Hf Hf Hf O Hf Hf O O O O O O O O O Hf Hf Hf O O O O Hf Hf O O O Hf O O Hf O Hf Hf O Hf O O O O Hf O O O O O Li O O Li Li Li Li O Li Li Li", "tags": "000111001000100001110011001000101100001100001110000111111100111110111110122111221122221221111121112222111211111111122221222222111121212122122222111111111111", "positions_angstrom": [[5.39, 8.342, 6.032], [2.246, 3.444, 6.116], [2.34, 6.485, 8.1], [3.588, 9.049, 10.936], [8.749, 5.078, 10.756], [6.925, 1.931, 12.71], [1.194, 2.421, 5.398], [0.856, 8.887, 6.614], [7.863, 3.823, 10.095], [4.861, 2.137, 6.73], [2.404, 6.354, 6.471], [0.125, 1.775, 7.723], [9.633, 9.314, 10.704], [1.341, 10.381, 6.177], [5.27, 7.155, 8.347], [6.27, 3.005, 6.742], [5.158, 4.375, 8.591], [3.869, 2.815, 10.623], [2.812, 1.606, 10.967], [4.222, 6.283, 13.49], [3.773, 2.955, 5.823], [7.704, 4.504, 8.626], [4.057, 0.624, 17.58], [2.408, 4.398, 13.499], [3.962, 6.274, 6.102], [1.108, 8.76, 8.212], [2.495, 8.078, 10.266], [6.443, 4.4, 7.595], [5.823, 9.786, 6.646], [7.312, 9.922, 6.057], [7.473, 0.244, 10.592], [1.628, 7.661, 5.876], [3.703, 4.954, 14.312], [7.364, 4.316, 16.919], [0.986, 2.712, 8.703], [5.941, 8.342, 9.203], [6.418, 5.698, 6.603], [5.719, 9.681, 8.274], [3.461, 0.119, 10.622], [9.586, 8.781, 13.496], [4.353, 1.982, 8.281], [0.433, 1.247, 6.22], [5.031, 0.62, 6.172], [8.786, 10.09, 6.609], [9.962, 9.758, 12.263], [5.087, 8.543, 10.548], [3.538, 8.791, 12.526], [1.553, 7.498, 9.113], [9.752, 8.802, 6.346], [9.444, 0.815, 5.758], [1.853, 4.984, 5.781], [0.81, 4.602, 13.252], [10.362, 5.142, 10.356], [3.812, 7.804, 13.796], [1.011, 10.033, 12.612], [0.071, 3.197, 13.709], [7.989, 1.415, 11.629], [6.377, 3.093, 10.263], [0.121, 3.906, 9.35], [8.699, 10.322, 8.225], [7.524, 8.306, 9.523], [4.848, 3.808, 14.344], [3.09, 5.472, 15.739], [0.332, 6.596, 9.755], [1.571, 1.813, 9.911], [2.088, 3.343, 7.715], [0.743, 4.814, 11.643], [8.38, 9.699, 9.712], [4.925, 3.026, 9.46], [8.7, 2.558, 10.693], [6.343, 5.577, 16.85], [5.295, 6.881, 6.746], [3.753, 8.366, 17.302], [7.79, 0.622, 22.591], [7.462, 9.372, 20.778], [2.029, 4.175, 17.262], [10.502, 9.255, 18.312], [0.712, 8.646, 16.479], [10.231, 0.627, 22.54], [4.933, 9.378, 20.582], [2.44, 1.748, 12.478], [6.39, 2.39, 14.637], [1.099, 4.122, 21.066], [2.539, 4.121, 22.593], [4.98, 7.627, 22.54], [8.936, 5.872, 22.166], [5.26, 0.865, 14.829], [7.79, 4.122, 22.595], [2.212, 2.372, 20.779], [2.096, 1.217, 16.888], [2.239, 7.18, 16.784], [6.346, 0.602, 18.976], [5.154, 5.969, 18.429], [0.337, 2.718, 17.079], [2.54, 0.621, 22.593], [8.111, 1.458, 15.189], [2.429, 7.842, 14.687], [1.257, 0.323, 18.639], [7.462, 2.373, 20.779], [3.684, 5.871, 22.168], [3.685, 9.37, 22.166], [6.349, 4.124, 21.068], [0.579, 5.784, 16.827], [9.974, 5.955, 18.542], [9.798, 2.429, 15.394], [2.212, 9.372, 20.778], [2.439, 2.796, 15.765], [6.167, 7.638, 18.968], [0.06, 5.822, 13.939], [0.815, 4.365, 18.982], [6.397, 2.919, 16.834], [5.843, 4.142, 18.996], [8.93, 7.77, 18.459], [9.272, 0.75, 12.412], [5.13, 2.246, 18.441], [1.098, 0.622, 21.067], [8.936, 2.373, 22.168], [10.231, 4.127, 22.537], [10.185, 2.379, 20.582], [8.525, 4.569, 18.07], [7.79, 7.622, 22.592], [1.1, 7.622, 21.065], [8.935, 9.372, 22.167], [2.54, 7.621, 22.591], [10.184, 9.381, 20.581], [10.183, 5.881, 20.581], [7.339, 9.299, 18.43], [0.335, 0.677, 15.418], [2.745, 10.393, 15.424], [1.106, 9.519, 14.613], [2.212, 5.871, 20.778], [4.707, 9.799, 16.139], [6.349, 7.622, 21.067], [6.593, 9.44, 16.657], [6.349, 0.622, 21.066], [3.224, 2.871, 18.196], [7.462, 5.871, 20.78], [10.231, 7.627, 22.537], [1.06, 7.523, 18.859], [3.685, 2.371, 22.168], [4.934, 2.378, 20.584], [4.98, 4.126, 22.539], [4.98, 0.624, 22.539], [4.933, 5.881, 20.583], [4.988, 8.618, 14.509], [9.483, 6.999, 13.131], [8.926, 10.311, 17.771], [8.31, 4.09, 15.567], [9.706, 5.535, 15.484], [9.962, 2.913, 18.748], [0.629, 1.651, 12.628], [3.694, 9.498, 19.009], [3.196, 5.801, 18.102], [8.178, 10.304, 15.946], [5.09, 10.204, 13.323], [3.09, 2.455, 14.016]]}, "run_times": ["melt and quench of 2 cells with the learned potential PET-MAD, 64 runs (156 atoms): 1,979 to 5,468 s each on 4 vCPUs (AMD EPYC, Intel Xeon).", "r²SCAN relaxation, 126 runs (156 atoms): 79 to 797 s each on 16 vCPUs (AMD EPYC, Intel Xeon).", "HSE06 single point, 4 runs (156 atoms): 360 to 636 s each on 16 vCPUs (AMD EPYC, Intel Xeon)."]}